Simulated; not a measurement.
{"formula": "Rb2BaPa2S7", "space_group": "I4/mmm", "property": "refractive index and optical absorption", "method": {"name": "r²SCAN+rVV10 by independent particles, moved to HSE06's gap, without excitons, local fields, phonons or spin–orbit coupling", "program": "dft", "known_error": "In our tests on 54 crystals with direct gaps over 1.2 eV, it missed the refractive index measured below the gap by 3% on average, while Abbe numbers were about a quarter too high, and absorption near the edge was often only half the measured."}, "notes": ["If p, d or f levels of Pa form a band edge, spin–orbit coupling mixes them, which can brighten a weak or forbidden transition, though not one that parity forbids. r²SCAN+rVV10 misplaces the f levels of Pa, so the transitions from or to them are unreliable.", "The onsets share the error of HSE06's gap. In our three tests on gaps that end in an empty f level, HSE06 without spin–orbit coupling lay 0 to 1.1 eV above the measured optical gap.", "Coordinates of k are in the reciprocal axes of the conventional cell.", "The remaining notes are on the crystal's structure and ground state.", "Few compounds of Pa have been made, so a missing competing phase is likelier than usual.", "The gap in r²SCAN+rVV10 is typically 20 to 30% too narrow, by our tests.", "With spin–orbit coupling a gap in r²SCAN+rVV10 is usually too narrow, so it needn't be nearer the real one than the gap without."], "caution": "Some of these results are doubtful; see the notes after them.", "values": {"refractive_index_at_long_wavelengths": 2.34, "electronic_permittivity": 5.5, "refractive_index_at_589_nm": 2.6, "refractive_index_at_589_nm_by_polarisation": {"across c": 2.59, "along c": 2.61}, "birefringence_at_long_wavelengths": 0.054, "birefringence_at_589_nm": 0.014, "abbe_number": null, "onset_of_direct_absorption_at_1_per_μm_eV": 2.65, "onset_above_band_gap_eV": 0.56, "onset_of_direct_absorption_at_10_per_μm_eV": 2.76, "direct_absorption_at_589_nm_per_μm": 0, "efficiency_of_an_ideal_solar_cell_0.5_μm_thick_by_direct_absorption_percent": 7.9}, "structure": {"cell": {"a": 5.242, "c": 26.787}, "sites": [["Rb", "4e", 0, 0, 0.1853], ["Ba", "2a", 0, 0, 0], ["Pa", "4e", 0, 0, 0.4012], ["S", "2b", 0, 0, 0.5], ["S", "4e", 0, 0, 0.3087], ["S", "8g", 0, 0.5, 0.0875]], "relaxed_in": "r²SCAN+rVV10", "starting_structure": "a calculated one from the Alexandria database"}, "ground_state": {"method": "r²SCAN+rVV10", "program": "dft", "energy_above_hull_meV_per_atom": 10, "magnetic_order": "none"}, "notes_on_the_results": {"notes": ["Every transition is moved up by 0.77 eV, which makes the least direct gap 2.49 eV, as in HSE06. The band gap in HSE06 is 2.09 eV, and without phonons nothing is absorbed between the two.", "The transition across r²SCAN+rVV10's least direct gap, at the zone-boundary point k = (0.5, 0.5, 0), is forbidden or nearly so: its Kane energy 2|p|²/m is under 0.01 eV. The first transition at that point whose mean Kane energy is 1 eV or more lies 0.30 eV higher.", "The polarisations' onsets lie close together: their spread, from where one reaches 1 per μm to where all do, is 0.07 eV.", "Up to 9 eV, the mean ε₂, smoothed by 0.1 eV, has peaks of 4.8 at 4.1 eV and 6.9 at 6.3 eV.", "The mean index rises by 0.3822 from 656 to 486 nm, for an Abbe number of 4.2, which doesn't count, since the crystal absorbs at or near those wavelengths.", "Sunlight (AM1.5G) offers 12.6 mA/cm² above the band gap of 2.09 eV, of which a film 500 nm thick on a mirror, with no reflection at its front, absorbs 4.9 by direct transitions. With only the radiative loss of a perfect absorber with that gap, a film's efficiency would be 7.9%. With so indirect a gap a real film also absorbs with a phonon's help, as silicon does, and could be far more efficient.", "Spin–orbit coupling, which is left out, narrows the least direct gap by 0.19 eV, and may move the onsets by as much."]}, "run_times": {"this_property": ["HSE06 single point with band energies (12 atoms, 25 k-points, bands at 4 k-points): 1.9 min on 16 vCPUs (Intel Xeon).", "r²SCAN+rVV10 single point with independent-particle optics (12 atoms, 64 k-points, 142 bands, k·p interpolation between the k-points): 2.2 min on 4 vCPUs (Intel Xeon).", "r²SCAN+rVV10 single point with independent-particle optics (12 atoms, 64 k-points, 1 k-point for the optics, 53 empty bands): 62 s on 4 vCPUs (Intel Xeon).", "Together these used 43 vCPU-minutes."]}}